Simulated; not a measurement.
{"formula": "NiTa2O6", "space_group": "P4_2/mnm", "property": "a calculation that gave no result", "of": "the electronic and static permittivities, Born charges and optical vibrations at Γ", "method": {"name": "the dielectric response, starting from the crystal as relaxed in B3LYP", "program": "our DFT code", "in_general": "Perturbation theory gives the electronic permittivity and Born charges, without dispersion corrections. Where it can't take the ground state's functional, the crystal is relaxed in another. Harmonic vibrations give the ions' part. Against measurements, r²SCAN's electronic permittivity was typically 5% off (HSE06's 2%), at worst 31% high or 66% low, and the top frequency 3%. Across 120 crystals, r²SCAN's static permittivity was typically 4% off below 20, and 21% above. Our DFT code gives the electrons' response and force constants. A repeat uses VASP. Our own scripts take slopes where VASP gives only forces or Berry phases, impose symmetry and sum rules, find the modes, and apply Gonze and Lee's formulas."}, "notes": ["Its times may leave out other runs that it had begun."], "structure": {"cell": {"a": 4.769, "c": 9.176}, "sites": [["Ni", "2a", 0, 0, 0], ["Ta", "4e", 0, 0, 0.3311], ["O", "4f", 0.3117, 0.3117, 0], ["O", "8j", 0.2969, 0.2969, 0.3243]], "relaxed_in": "B3LYP", "starting_structure": "a measured one from the Crystallography Open Database"}, "notes_on_the_results": {"notes": ["It was stopped before it finished."]}, "run_times": {"this_calculation": ["Our DFT code, B3LYP DFPT Γ-point phonons with their ground state, unfinished (36 atoms, 8 k-points, spin-polarised): 5.2 h on 16 vCPUs (Intel Xeon)."]}}